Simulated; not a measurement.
{"formula": "FeAuBr4", "space_group": "P-42c", "property": "Mössbauer parameters", "of": {"nucleus": "197Au"}, "method": {"name": "r²SCAN+rVV10", "program": "dft", "known_error": "Those of linear gold(I) were 11 to 38% too small, and those of square-planar gold(III) up to 1.9 mm/s off, most of all where the measured one is near zero. These runs use the DFT code's usual PAW data, as the ground state did."}, "notes": ["The hyperfine field rests on the calculated magnetic order, leaves out its orbital and dipolar parts, which can be as large, and isn't given as a value. It has hardly been tested at this nucleus, and may be several times off.", "Spin–orbit coupling is left out, which can move the gradients at and beside Au. In our tests it moved some heavy elements' by next to nothing, and Bi's in Bi₂Se₃ by over half.", "The gradients are those of the magnetic state, whose order, uneven filling of the orbitals or slight distortion can give a site a gradient or an asymmetry that the structure's symmetry forbids.", "The line was fitted to shifts from −1.47 to +2.45 mm/s, so one outside that range may be further off.", "The remaining notes are on the crystal's structure and ground state.", "In our tests on five chlorides and bromides, the gap in r²SCAN with a U was up to 1.5 eV too narrow.", "r²SCAN+U+rVV10 can choose the wrong magnetic order, or give one to a crystal that really has none."], "values": {"sites": {"Au": {"isomer_shift_mm_per_s": null, "quadrupole_splitting_mm_per_s": -0.18, "Vzz_1e21_V_per_m2": -1.73, "asymmetry": 0, "Vzz_axis": "along c", "contact_hyperfine_field_T": null}}}, "structure": {"cell": {"a": 5.743, "c": 11.042}, "sites": [["Fe", "2b", 0.5, 0, 0.25], ["Au", "2e", 0, 0, 0], ["Br", "8n", 0.2612, 0.2742, 0.6326]], "relaxed_in": "r²SCAN+U+rVV10 (U = 2.5 eV on Fe)", "starting_structure": "a calculated one from the Alexandria database"}, "ground_state": {"method": "r²SCAN+U+rVV10", "program": "dft", "energy_above_hull_meV_per_atom": 130, "magnetic_order": "antiferromagnetic"}, "notes_on_the_results": {"notes": ["The parameters are for atoms at rest. Velocities are for the γ ray of 77.3 keV. They are calculated without the U, on the structure and in the magnetic order that r²SCAN+U+rVV10 gave. The splitting has the sign of eQVzz, for the ground level's tabulated quadrupole moment Q of +547 mb (Stone, IAEA, INDC(NDS)-0833, 2021).", "At Au the isomer shift comes out as −4.47 mm/s.", "At Au the calculation gives a contact hyperfine field of zero.", "By Löwdin's projections in the DFT code, Au's d orbitals hold 9.82 electrons, and dxy + dx²−y² − (dxz + dyz)/2 − dz² is −0.03, with z along the axis of Vzz. These counts move charge from anions to cations, so they compare only between sites with like neighbours, and to about 0.03 electron. A positive imbalance makes Vzz more positive, but uneven p orbitals, which aren't counted, often outweigh it.", "The isomer shift is against a source in Pt, from the density at the nucleus by a straight line that is fitted to the measured shifts of 12 sites. It misses those by nearly a fifth of their range, so the shift isn't given as a value."]}, "run_times": {"this_property": ["r²SCAN+rVV10 single point with electric field gradients (12 atoms, 100 k-points, spin-polarised): 2.0 min on 4 vCPUs (Intel Xeon).", "r²SCAN+rVV10 single point (12 atoms, 32 k-points, spin-polarised): 34 s on 4 vCPUs (Intel Xeon).", "r²SCAN+rVV10 single point (12 atoms, 100 k-points, spin-polarised): 21 s on 16 vCPUs (Intel Xeon).", "r²SCAN+rVV10 single point (12 atoms, 100 k-points, spin-polarised): 42 s on 16 vCPUs (Intel Xeon).", "Together these used 27 vCPU-minutes."]}}